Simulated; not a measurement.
{"formula": "Ta2GaAl", "space_group": "Cmcm", "property": "relaxed structure and formation energy", "method": {"name": "r²SCAN", "program": "our DFT code", "known_error": "On alloys and other crystals with few anions or none in our tests, it missed measured formation enthalpies by 0.05 eV per atom and volumes by 1.5% on average. Its competing phases and elements may have used any of our builds. Put on one zero, their energies agreed within 0.13 meV per atom in nine of ten, but about one magnetic run in fifty ended in another state."}, "notes": ["A learned potential took the relaxation's first steps, and DFT finished it. No distortion of lower symmetry was looked for, except any that an order of spins or orbitals brings, so the crystal may be unstable against one.", "The values with spin–orbit coupling rest on a further run, with no atom moved. All the others leave it out. In our tests on six compounds, our DFT code and VASP differed by 0.01 eV per atom on average in the coupling's effect on the formation energy.", "The hull is built from a list of measured and predicted phases of these elements, in the same method. Most of those were relaxed by a learned potential and then loosely by DFT, which in a few left the potential's cell as it was.", "In our tests the cohesive energies of 22 transition metals missed by 0.4 eV per atom on average, and a compound carries its elements' errors in proportion.", "The states at the Fermi level are averaged over about 0.1 eV.", "The formation energy is relative to bcc Ta, α-Ga and fcc Al.", "Our list of phases has no other structure of this formula, so none was compared."], "values": {"formation_energy_eV_per_atom": -0.285, "energy_above_hull_meV_per_atom": 76, "cohesive_energy_eV_per_atom": 5.87, "band_gap_eV": 0.0, "states_at_fermi_level_per_eV_per_atom": 0.43, "unenhanced_sommerfeld_coefficient_mJ_per_K2_per_mol_of_atoms": 1.02, "density_g_per_cm3": 11.72, "volume_Å3_per_atom": 16.24, "magnetic_order": "none", "formation_energy_with_spin_orbit_eV_per_atom": -0.296, "band_gap_with_spin_orbit_eV": 0.0, "states_at_fermi_level_with_spin_orbit_per_eV_per_atom": 0.39, "dimensions_of_bonding": 3, "is_polar": false, "nearest_neighbours_Å": {"Al–Al": 2.51, "Ga–Al": 2.53, "Ta–Ga": 2.62}, "neighbours": {"Ta": "4 Ga (1 at 2.62, 1 at 2.70 and 2 at 2.93 Å), 7 Ta at 2.90 to 3.40 Å and 4 Al at 2.95 Å", "Ga": "2 Al at 2.53 Å and 8 Ta (2 at 2.62, 2 at 2.70 and 4 at 2.93 Å)", "Al": "2 Al at 2.51 Å, 2 Ga at 2.53 Å and 8 Ta at 2.95 Å [icosahedron]"}, "shortest_distances_of_other_pairs_Å": {"Ga–Ga": 3.29}, "lowest_mixture_of_other_formulas": [{"formula": "Ta3Ga2", "space_group": "P4/mbm", "share_of_atoms": 0.625, "formation_energy_eV_per_atom": -0.364, "structure_is_from": "the Materials Project"}, {"formula": "TaAl3", "space_group": "I4/mmm", "share_of_atoms": 0.3, "formation_energy_eV_per_atom": -0.369, "structure_is_from": "the Materials Project"}, {"formula": "Ta2Al", "space_group": "P4_2/mnm", "share_of_atoms": 0.075, "formation_energy_eV_per_atom": -0.302, "structure_is_from": "the Materials Project"}], "energy_above_that_mixture_meV_per_atom": 76}, "structure": {"cell": {"a": 7.942, "b": 6.53, "c": 5.011}, "sites": [["Ta", "8g", 0.1911, 0.3367, 0.25], ["Ga", "4c", 0, 0.6631, 0.25], ["Al", "4a", 0, 0, 0]], "relaxed_in": "r²SCAN", "before_relaxation": {"source": "a calculated one from the Alexandria database", "space_group": "Cmcm", "cell": {"a": 7.986, "b": 6.574, "c": 5.045}, "sites": [["Ta", "8g", 0.1909, 0.3361, 0.25], ["Ga", "4c", 0, 0.6621, 0.25], ["Al", "4a", 0, 0, 0]]}}, "notes_on_the_results": {"notes": ["No lower state came from starting with parallel spins."]}, "run_times": {"relaxation_and_ground_state": ["The learned potential PET-MAD, first guess at the structure, which DFT may not use (8 atoms): 11 s on 4 vCPUs (AMD EPYC).", "Our DFT code, r²SCAN single point, 5 runs (8 atoms): from 7 s (240 k-points, light settings) to 17 s (640 k-points) on 4 vCPUs (AMD EPYC), summing to 59 s.", "Our DFT code, r²SCAN relaxation (8 atoms, 288 k-points, 6 steps): 8 s on 16 vCPUs (AMD EPYC).", "Our DFT code, r²SCAN single point with band energies (8 atoms, 360 k-points, bands at 275 k-points): 10 s on 16 vCPUs (AMD EPYC).", "Our DFT code, r²SCAN single point with density of states (8 atoms, 216 k-points, 1,728-point k-mesh for the density of states): 9 s on 16 vCPUs (AMD EPYC).", "Our DFT code, r²SCAN+SOC single point with density of states (8 atoms, 216 k-points, 1,728-point k-mesh for the density of states): 28 s on 16 vCPUs (AMD EPYC).", "Together these used 19 vCPU-minutes."]}}